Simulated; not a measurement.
{"material": "Cu₅Zn₈ with Pd on 5 of 10 Cu sites and Pb on 5 of 16 Zn sites", "family": "alloyed compounds of solder joints and wire bonds", "design": {"compound": "Cu5Zn8", "pad_additive": "Pd", "pad_percent": 50, "solder_additive": "Pb", "solder_percent": 30}, "formula": "Cu5Pd5Zn11Pb5", "started_from": "a measured structure of the plain compound (Brandon et al., Acta Crystallographica B, 1974; Crystallography Open Database 1100057)", "space_group_of_that_start": "I-43m", "method": "r²SCAN, at 0 K, with the cell and atoms relaxed and without spin–orbit coupling", "check_against_measurements": {"summary": "For plain compounds the change of volume passed its check against diffraction, where differences between two missed by 1.6 percentage points (root mean square, 106 crystals), or 2.1 for those of Fe and Co (19). So did an additive's effect on it in alloys without Fe or Co, missing by 0.8 in 10 series. The heat was compared with calorimetry on 52 crystals, and on 11 additions, whose effects it missed by 3.7 kJ for each mole of atoms, against a bar of 2.5, and the energy above rivals is unchecked.", "properties": {"change of volume": {"bar": "missed, with an error in an additive's effect of 1.01 percentage points in alloys with Fe or Co, the only ones that missed, against a bar of 1 and 1.7 for predicting no change", "least_change_taken_as_resolved": "2.2 percentage points"}, "heat of reaction": {"bar": "missed, with an error in a change of 11 kJ for each mole of atoms, against a bar of 8 and 27 for predicting no change", "least_change_taken_as_resolved": "11.1 kJ/mol of atoms"}}}, "warnings": "The compound is in the lowest of the ordered structures that were tried, which isn't always the one that is known, and it may form only when hot or under pressure. Most measured compounds of Cu, Ni, Fe and Co give out more heat than is calculated, so a positive heat needn't mean that one doesn't form. The rivals are the elements and a list of binary compounds, calculated in the same way, with no solid solutions or ternary compounds. Phonons aren't tested.", "volume_change_on_forming_from_the_solid_elements_percent": -4.3, "heat_of_formation_kJ_per_mole_of_atoms": -9.95, "energy_above_its_rivals_kJ_per_mole_of_atoms": 17.09, "rivals_lowest_mixture_by_shares_of_the_atoms": {"Pb": 0.192, "Cu5Zn8": 0.167, "CuZn": 0.256, "PdZn": 0.385}, "largest_move_of_an_atom_on_relaxing_angstrom": 0.91, "largest_strain_of_the_cells_shape_percent": 8.4, "passes_the_test_of_stability": false, "test_of_stability": "On relaxing, no atom moves by over 0.6 Å and the cell's shape strains by at most 12%. The crystal also lies at most 5 kJ for each mole of atoms above its rivals, or, if the compound without additives already lies above its own rivals, at most 5 kJ more than that.", "volume_cubic_angstrom_per_atom": 16.429, "density_g_per_cm3": 10.127, "structure_before_relaxing": {"cell_angstrom": [[8.219, 0.0, 0.0], [-2.7397, 7.749, 0.0], [-2.7397, -3.8745, 6.7108]], "symbols": ["Cu", "Cu", "Pd", "Pd", "Pd", "Cu", "Cu", "Pd", "Pd", "Cu", "Zn", "Zn", "Zn", "Zn", "Pb", "Zn", "Zn", "Zn", "Pb", "Zn", "Zn", "Pb", "Pb", "Pb", "Zn", "Zn"], "fractional_positions": [[0.344, 0.344, 0.344], [0.656, -0.0, 0.0], [0.0, 0.0, 0.656], [0.0, 0.656, 0.0], [0.0, 0.3558, 0.3558], [0.6442, 0.0, 0.6442], [0.0, 0.6442, 0.6442], [0.3558, -0.0, 0.3558], [0.6442, 0.6442, 0.0], [0.3558, 0.3558, 0.0], [0.7822, 0.7822, 0.7822], [0.2178, 0.0, 0.0], [0.0, 0.0, 0.2178], [0.0, 0.2178, 0.0], [0.6506, 0.6506, 0.3744], [0.3494, 0.7238, 0.0], [0.2762, 0.2762, 0.6256], [0.7238, 0.3494, 0.0], [0.3744, 0.6506, 0.6506], [0.0, 0.3494, 0.7238], [0.6256, 0.2762, 0.2762], [0.0, 0.7238, 0.3494], [0.6506, 0.3744, 0.6506], [0.7238, 0.0, 0.3494], [0.2762, 0.6256, 0.2762], [0.3494, 0.0, 0.7238]]}, "structure_after_relaxing": {"cell_angstrom": [[8.2384, 0.2854, 0.3202], [-2.4782, 7.4932, 0.2403], [-2.6217, -3.591, 6.5838]], "symbols": ["Cu", "Cu", "Pd", "Pd", "Pd", "Cu", "Cu", "Pd", "Pd", "Cu", "Zn", "Zn", "Zn", "Zn", "Pb", "Zn", "Zn", "Zn", "Pb", "Zn", "Zn", "Pb", "Pb", "Pb", "Zn", "Zn"], "fractional_positions": [[0.27824, 0.27472, 0.26053], [0.68788, 0.03018, 0.00585], [0.05066, 0.04822, 0.71545], [-0.00326, 0.62492, -0.0121], [0.00472, 0.35777, 0.35264], [0.64341, 0.0097, 0.67183], [-0.00975, 0.6413, 0.65542], [0.35444, -0.01716, 0.34731], [0.66712, 0.68086, 0.03146], [0.35948, 0.36923, -0.02596], [0.82, 0.82586, 0.80943], [0.18888, -0.05643, -0.02363], [-0.00692, -0.00442, 0.17881], [-0.02649, 0.23707, -0.02017], [0.6178, 0.60281, 0.36825], [0.37224, 0.7345, 0.04726], [0.22721, 0.21905, 0.55245], [0.734, 0.37471, 0.05395], [0.38516, 0.65904, 0.67051], [0.07509, 0.39577, 0.74613], [0.51783, 0.1844, 0.17084], [0.03475, 0.75637, 0.38399], [0.6356, 0.37355, 0.66331], [0.75355, 0.04051, 0.38507], [0.24118, 0.56844, 0.23376], [0.3973, 0.06914, 0.77759]]}, "additives_sites": "One ordered arrangement, the lowest that the learned potential PET-MAD found on relaxing candidates. It also gave the starting volume.", "run_times": ["search of arrangements with the learned potential PET-MAD (26 atoms): 232 s on 16 vCPUs (Intel Xeon).", "r²SCAN relaxation of the cell, 2 runs (26 atoms): 1,781 to 4,616 s each on 16 vCPUs (AMD EPYC).", "r²SCAN bands in the DFT code (26 atoms): 339 s on 16 vCPUs (Intel Xeon)."]}